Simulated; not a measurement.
{"material": "amorphous SiO₂/largely crystalline HfO₂ with an oxide layer of 50% Ca and 50% Ga", "family": "dipole layers between amorphous silica and largely crystalline hafnia", "design": {"dopant": "Ca", "codopant": "Ga", "share": 50}, "added_cations_1e14_per_cm2": {"Ca": 3.63, "Ga": 3.63}, "method": "Learned potentials made this structure. NEP89 quenched the two films, and PET-MAD relaxed them, and then, with every mass set to 25 u, melted the middle of the stack at 5000 K, held it at 3200 K for 4.5 ps, cooled it to 1400 K in 9 ps and then to 100 K, and relaxed it. r²SCAN at 500 eV (PAW, Γ point, dipole correction) then relaxed it for up to 12 steps, towards 0.12 eV/Å. Atoms tagged 0 stayed where the potentials put them, and those tagged 2 moved as one body. The undoped stacks' and crystalline oxides' values were calculated beforehand in the DFT code, with the same PAW files. A threshold shift is the vacuum step of a blank, which is the same stack with a layer of HfO₂, less this stack's.", "check_against_measurements": "This method missed its check: for six elements, differences between mean shifts were 0.32 V off, where 0.25 was allowed and predicting no change gives 0.44. That supports a large change's direction, and not its size. The other quantities are unchecked. No measured shift was compared for Ca. No measured shift was compared for Ga.", "limits": "There is no silicon channel, gate metal or fixed charge, and the layer was put at the interface by hand. The potentials have no explicit long-range electrostatics. PET-MAD's energies favour large dipoles more than r²SCAN's do, so it probably exaggerates differences between layers. The slab's free faces can set its gap. The melt's height is fixed by an assumed volume for each oxide, which the added thickness mostly repeats.", "note": "This is one small glass. Its step scatters from glass to glass by 0.6 to 1.2 V, depending on the layer, so only the mean of many is a prediction. A state's shares are as the DFT code divides it among the atoms, and another division would give other shares.", "zero_of_the_shifts": "The blank only adds HfO₂ to HfO₂, which should shift nothing, yet its vacuum step lies 0.26 ± 0.05 V from that of the stack with no layer, for an unknown cause. So the zero of these shifts is unsure by about that much, and those from the blank were mostly more negative than the measured ones.", "threshold_shift_of_all_cells_V": {"mean": -0.454, "standard_error": 0.081, "cells": 127, "mean_from_the_stack_with_no_layer": -0.193}, "r2SCAN": {"vacuum_step_hafnia_less_silica_eV": -1.068, "slab_gap_eV": 4.278, "highest_filled_state_shares": {"O": 0.94, "Si": 0.01, "Hf": 0.01, "Ca": 0.01, "Ga": 0.03}, "lowest_empty_state_shares": {"O": 0.48, "Si": 0.01, "Hf": 0.24, "Ca": 0.03, "Ga": 0.24}, "threshold_shift_V": -0.86, "largest_force_left_eV_per_angstrom": 0.119, "dopants": {"Ca": {"effective_coordination_number": 5.24, "oxygen_bond_angstrom": 2.323, "share_of_its_oxygens_on_Si": 0.67, "share_of_its_oxygens_on_Hf": 0.5}, "Ga": {"effective_coordination_number": 4.16, "oxygen_bond_angstrom": 1.877, "share_of_its_oxygens_on_Si": 0.38, "share_of_its_oxygens_on_Hf": 0.62}}, "Si_O_Si_bridges": 41, "oxygens_on_one_Si": 14, "O_O_bonds": 0}, "structure_from_the_learned_potentials": {"cell_angstrom": [10.5, 10.5, 28.0], "elements": "O O O O Si O O Si Si Si O O Si O O O O Si Si O O O O O Si Si O Si O O O O O Si Si Si O Si Si Si Si O O O O O O Si O O O O O O O O O O Si Si Si O O Si O O Si O O O Si O O O O O Hf O O Hf O O O O Hf O O O O O O O Hf O Hf O Hf O O Hf O O Hf Hf Hf Hf O Hf Hf O O Hf O O Hf O O O O O O Hf Hf O Hf O O O O O Hf Hf Hf O O Hf O Hf O O Hf O O O O Ca O O O O O O Ga Ca O Ca Ga Ga O Ga Ca O", "tags": "101101000001100010010001011001010111111110001101100101011110111010010001211112222122122111112211122211121112211212122121211121121212222212211222111111111111111111", "positions_angstrom": [[2.755, 6.596, 9.955], [8.428, 9.501, 7.253], [1.244, 2.463, 9.432], [4.203, 4.775, 14.572], [6.46, 1.243, 5.776], [7.016, 6.983, 12.048], [7.334, 5.438, 5.494], [0.918, 10.482, 6.291], [5.293, 10.36, 8.021], [8.407, 6.592, 5.952], [3.147, 2.494, 5.86], [7.224, 5.463, 14.642], [6.625, 8.066, 10.985], [2.041, 4.934, 5.83], [6.105, 4.55, 7.743], [6.341, 0.931, 7.369], [5.284, 10.468, 9.632], [0.314, 2.493, 8.103], [7.405, 8.448, 7.948], [0.474, 7.931, 9.668], [0.814, 1.424, 7.013], [8.409, 8.034, 5.121], [5.873, 8.886, 7.56], [5.018, 5.463, 9.697], [0.693, 5.272, 6.698], [6.335, 0.33, 10.847], [4.141, 2.801, 12.913], [3.574, 0.929, 5.905], [9.287, 2.164, 8.496], [5.16, 2.988, 9.9], [3.861, 0.274, 7.38], [0.79, 9.085, 13.734], [2.281, 0.068, 5.393], [1.156, 9.307, 9.11], [3.641, 4.319, 13.144], [0.817, 5.192, 12.412], [6.282, 1.62, 11.816], [1.195, 6.488, 9.558], [8.59, 2.016, 9.954], [7.212, 5.403, 16.216], [1.884, 7.89, 13.646], [7.872, 6.982, 7.444], [10.147, 10.115, 5.342], [5.003, 0.852, 5.107], [6.691, 9.512, 11.702], [0.387, 0.023, 9.848], [0.218, 3.897, 7.362], [6.254, 3.107, 11.16], [1.67, 1.392, 11.862], [9.927, 5.966, 5.926], [1.153, 6.205, 7.925], [4.935, 7.792, 10.754], [7.592, 0.254, 5.116], [10.077, 4.347, 12.943], [3.555, 4.084, 7.87], [7.705, 3.322, 10.377], [4.049, 5.587, 12.126], [9.769, 1.933, 11.107], [0.742, 1.413, 10.59], [6.264, 4.364, 6.112], [4.138, 6.324, 10.69], [2.691, 9.361, 9.572], [0.617, 5.528, 10.779], [4.898, 4.13, 8.784], [7.677, 0.697, 9.949], [6.743, 2.852, 5.662], [3.355, 4.049, 6.245], [2.041, 4.17, 12.809], [0.94, 9.397, 7.495], [4.732, 4.597, 5.556], [8.635, 9.6, 5.644], [7.385, 8.227, 9.568], [4.391, 9.753, 21.078], [5.622, 7.88, 18.608], [8.273, 4.534, 19.245], [4.301, 0.041, 11.99], [4.229, 1.228, 17.445], [7.16, 1.006, 22.838], [1.862, 9.751, 20.872], [0.62, 2.753, 22.46], [7.16, 8.009, 22.849], [2.81, 2.839, 17.317], [7.16, 4.502, 22.844], [4.717, 4.507, 22.886], [1.369, 2.59, 18.753], [4.716, 8.001, 22.889], [4.396, 2.755, 21.073], [7.812, 4.012, 16.847], [5.664, 1.244, 18.971], [5.486, 8.468, 15.452], [3.061, 4.63, 19.256], [10.391, 0.881, 15.367], [5.865, 2.754, 22.467], [9.638, 9.752, 21.081], [4.149, 4.518, 17.584], [10.5, 6.102, 17.363], [6.86, 2.891, 18.673], [4.718, 1.006, 22.889], [7.111, 6.262, 20.889], [5.864, 9.753, 22.47], [0.594, 4.447, 19.108], [3.005, 8.094, 19.089], [4.137, 8.161, 17.045], [0.615, 6.254, 22.463], [1.443, 10.048, 15.338], [6.806, 9.886, 18.814], [0.225, 9.385, 16.986], [3.277, 8.003, 21.358], [5.86, 6.254, 22.47], [7.973, 6.571, 17.102], [2.921, 0.951, 19.182], [8.524, 8.005, 21.371], [2.828, 9.902, 17.027], [7.11, 9.755, 20.885], [6.756, 6.313, 18.844], [4.394, 6.255, 21.07], [9.972, 4.507, 22.891], [4.816, 0.979, 15.442], [1.913, 8.007, 22.836], [8.195, 9.506, 17.405], [9.64, 6.257, 21.077], [9.504, 7.889, 17.724], [1.63, 9.691, 18.76], [7.558, 0.956, 15.918], [3.28, 4.505, 21.355], [5.663, 4.554, 19.063], [0.462, 7.967, 19.11], [1.867, 2.756, 20.872], [10.152, 2.758, 17.418], [1.913, 4.5, 22.829], [1.649, 6.226, 18.764], [3.282, 1.004, 21.355], [8.528, 4.506, 21.37], [9.973, 1.005, 22.889], [9.643, 2.757, 21.077], [0.618, 9.751, 22.462], [8.197, 7.892, 19.312], [8.53, 1.005, 21.367], [1.913, 1.001, 22.826], [1.077, 6.52, 13.295], [9.342, 0.789, 17.052], [1.864, 6.26, 20.876], [9.971, 8.002, 22.893], [7.115, 2.759, 20.883], [2.598, 8.092, 15.128], [0.438, 2.308, 13.681], [8.152, 1.123, 19.003], [2.996, 8.065, 12.491], [5.409, 2.934, 17.104], [2.307, 1.044, 14.39], [3.116, 6.29, 17.256], [0.379, 0.792, 18.703], [9.608, 4.468, 17.886], [5.399, 6.75, 13.908], [5.708, 5.758, 16.823], [5.837, 2.852, 14.65], [6.156, 10.228, 15.691], [3.265, 1.203, 12.859], [5.313, 9.93, 17.452], [3.53, 9.181, 11.144], [8.118, 5.198, 12.553], [6.257, 4.103, 12.38]]}, "structure_after_r2SCAN": {"cell_angstrom": [10.5, 10.5, 28.0], "elements": "O O O O Si O O Si Si Si O O Si O O O O Si Si O O O O O Si Si O Si O O O O O Si Si Si O Si Si Si Si O O O O O O Si O O O O O O O O O O Si Si Si O O Si O O Si O O O Si O O O O O Hf O O Hf O O O O Hf O O O O O O O Hf O Hf O Hf O O Hf O O Hf Hf Hf Hf O Hf Hf O O Hf O O Hf O O O O O O Hf Hf O Hf O O O O O Hf Hf Hf O O Hf O Hf O O Hf O O O O Ca O O O O O O Ga Ca O Ca Ga Ga O Ga Ca O", "tags": "101101000001100010010001011001010111111110001101100101011110111010010001211112222122122111112211122211121112211212122121211121121212222212211222111111111111111111", "positions_angstrom": [[2.653, 6.516, 9.944], [8.428, 9.501, 7.253], [1.273, 2.495, 9.401], [3.709, 4.924, 14.569], [6.46, 1.243, 5.776], [6.762, 6.981, 11.938], [7.334, 5.438, 5.494], [0.918, 10.482, 6.291], [5.293, 10.36, 8.021], [8.407, 6.592, 5.952], [3.147, 2.494, 5.86], [6.903, 5.717, 14.271], [6.475, 8.096, 10.903], [2.041, 4.934, 5.83], [6.105, 4.55, 7.743], [6.341, 0.931, 7.369], [5.304, 10.495, 9.638], [0.314, 2.493, 8.103], [7.405, 8.448, 7.948], [0.46, 7.99, 9.651], [0.814, 1.424, 7.013], [8.409, 8.034, 5.121], [5.873, 8.886, 7.56], [4.976, 5.462, 9.706], [0.693, 5.272, 6.698], [6.417, 0.315, 10.8], [3.937, 2.96, 12.83], [3.574, 0.929, 5.905], [9.287, 2.164, 8.496], [5.141, 2.946, 9.841], [3.861, 0.274, 7.38], [0.566, 9.321, 13.206], [2.281, 0.068, 5.393], [1.158, 9.353, 9.103], [3.359, 4.427, 13.082], [0.553, 5.328, 12.285], [6.193, 1.568, 11.771], [1.108, 6.52, 9.523], [8.634, 2.025, 9.965], [6.749, 5.655, 15.822], [1.577, 8.063, 13.339], [7.872, 6.982, 7.444], [10.147, 10.115, 5.342], [5.003, 0.852, 5.107], [6.618, 9.502, 11.685], [0.391, 0.076, 9.823], [0.218, 3.897, 7.362], [6.192, 3.049, 11.112], [1.757, 1.42, 11.821], [9.927, 5.966, 5.926], [1.153, 6.205, 7.925], [4.802, 7.861, 10.646], [7.592, 0.254, 5.116], [9.835, 4.489, 12.853], [3.555, 4.084, 7.87], [7.674, 3.274, 10.379], [3.972, 5.628, 12.092], [9.835, 1.999, 11.09], [0.822, 1.443, 10.576], [6.264, 4.364, 6.112], [4.056, 6.355, 10.645], [2.697, 9.415, 9.539], [0.365, 5.587, 10.652], [4.898, 4.13, 8.784], [7.781, 0.66, 9.986], [6.743, 2.852, 5.662], [3.355, 4.049, 6.245], [1.8, 4.335, 12.615], [0.94, 9.397, 7.495], [4.732, 4.597, 5.556], [8.635, 9.6, 5.644], [7.36, 8.255, 9.56], [3.794, 10.089, 20.592], [5.065, 8.219, 18.14], [7.698, 4.856, 18.767], [4.155, -0.022, 12.275], [3.649, 1.51, 16.992], [6.563, 1.343, 22.352], [1.265, 10.087, 20.386], [0.023, 3.089, 21.974], [6.562, 8.345, 22.364], [2.261, 3.137, 16.796], [6.562, 4.838, 22.358], [4.119, 4.843, 22.401], [0.846, 2.951, 18.253], [4.119, 8.337, 22.403], [3.798, 3.091, 20.587], [7.241, 4.213, 16.413], [5.067, 1.53, 18.536], [5.022, 8.716, 15.059], [2.466, 4.887, 18.707], [9.802, 1.027, 14.854], [5.268, 3.09, 21.981], [9.041, 10.089, 20.595], [3.592, 4.805, 16.945], [9.989, 6.418, 16.903], [6.253, 3.195, 18.234], [4.12, 1.342, 22.403], [6.514, 6.598, 20.403], [5.266, 10.089, 21.984], [0.001, 4.762, 18.671], [2.431, 8.416, 18.629], [3.577, 8.488, 16.602], [0.017, 6.59, 21.977], [0.896, 10.239, 14.946], [6.261, 10.196, 18.326], [-0.303, 9.656, 16.565], [2.679, 8.34, 20.872], [5.262, 6.59, 21.984], [7.486, 6.807, 16.726], [2.358, 1.299, 18.701], [7.926, 8.341, 20.886], [2.297, 10.205, 16.627], [6.512, 10.091, 20.399], [6.153, 6.624, 18.382], [3.796, 6.592, 20.584], [9.375, 4.843, 22.405], [4.347, 1.197, 14.858], [1.316, 8.343, 22.35], [7.662, 9.814, 16.906], [9.042, 6.593, 20.591], [8.956, 8.187, 17.312], [1.047, 10.006, 18.311], [7.012, 1.259, 15.448], [2.682, 4.841, 20.869], [5.069, 4.87, 18.528], [-0.11, 8.276, 18.689], [1.269, 3.092, 20.386], [9.648, 3.09, 16.88], [1.316, 4.837, 22.343], [1.116, 6.518, 18.287], [2.684, 1.34, 20.869], [7.93, 4.842, 20.884], [9.376, 1.341, 22.404], [9.045, 3.093, 20.591], [0.021, 10.087, 21.976], [7.598, 8.252, 18.839], [7.933, 1.341, 20.881], [1.316, 1.338, 22.34], [0.732, 6.695, 13.121], [8.821, 1.101, 16.569], [1.266, 6.596, 20.39], [9.373, 8.338, 22.408], [6.518, 3.096, 20.397], [2.155, 8.36, 14.852], [0.193, 2.478, 13.37], [7.579, 1.448, 18.506], [2.799, 8.012, 12.298], [4.863, 3.159, 16.634], [1.86, 1.318, 14.384], [2.612, 6.618, 16.818], [-0.166, 1.133, 18.196], [9.065, 4.77, 17.436], [5.081, 6.965, 13.676], [5.239, 6.062, 16.337], [5.773, 2.998, 14.433], [5.68, 10.452, 15.199], [3.259, 1.272, 13.16], [4.806, 10.276, 16.938], [3.43, 9.324, 11.167], [7.927, 5.271, 12.288], [6.173, 4.043, 12.318]]}, "run_times": ["melt and quench of 2 cells with the learned potential PET-MAD, 64 runs (162 atoms): 1,924 to 5,153 s each on 4 vCPUs (AMD EPYC, Intel Xeon).", "r²SCAN relaxation, 127 runs (162 atoms): 104 to 951 s each on 16 vCPUs (AMD EPYC, Intel Xeon).", "HSE06 single point, 4 runs (162 atoms): 453 to 1,264 s each on 16 vCPUs (AMD EPYC, Intel Xeon)."]}